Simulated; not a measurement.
{"formula": "Sc3AlC3", "space_group": "Pmma", "property": "band gap", "method": {"name": "HSE06, without phonons or spin–orbit coupling", "program": "dft", "known_error": "In our tests HSE06 closed several narrow gaps, of up to 0.3 eV, and an optical one of 0.75 eV. A zero can also be false where the real crystal has a lower symmetry."}, "values": {"band_gap_eV": 0.0}, "structure": {"cell": {"a": 6.499, "b": 3.3, "c": 9.563}, "sites": [["Sc", "2e", 0.25, 0, 0.0469], ["Sc", "4j", 0.012, 0.5, 0.2947], ["Al", "2e", 0.25, 0, 0.4996], ["C", "2e", 0.25, 0, 0.2906], ["C", "4j", 0.0125, 0.5, 0.9316]], "relaxed_in": "r²SCAN", "starting_structure": "a calculated one, made by putting other elements into a structure from the Materials Project or the Crystallography Open Database and relaxing it with the learned potential PET-OMat"}, "ground_state": {"method": "r²SCAN", "program": "dft", "energy_above_hull_meV_per_atom": 66, "band_gap_eV": 0.0, "magnetic_order": "none"}, "run_times": {"this_property": ["HSE06 single point with band energies (14 atoms, 72 k-points, bands at 7 k-points): 21 s on 16 vCPUs (AMD EPYC)."]}}